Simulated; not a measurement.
{"formula": "TlScI4", "space_group": "C2/m", "property": "relaxed structure and formation energy", "method": {"name": "r²SCAN+rVV10", "program": "our DFT code", "known_error": "On layered crystals in our tests, it missed measured formation enthalpies by 0.08 eV per atom and volumes by 1.9% on average. Its competing phases and elements may have used any of our builds. Put on one zero, their energies agreed within 0.13 meV per atom in nine of ten, but about one magnetic run in fifty ended in another state."}, "notes": ["A learned potential took the relaxation's first steps, and DFT finished it. No distortion of lower symmetry was looked for, except any that an order of spins or orbitals brings, so the crystal may be unstable against one.", "The values with spin–orbit coupling rest on a further run, with no atom moved. All the others leave it out. In our tests on six compounds, our DFT code and VASP differed by 0.01 eV per atom on average in the coupling's effect on the formation energy.", "The hull is built from a list of measured and predicted phases of these elements, in the same method. Most of those were relaxed by a learned potential and then loosely by DFT, which in a few left the potential's cell as it was.", "In our tests the cohesive energies of 22 transition metals missed by 0.4 eV per atom on average, and a compound carries its elements' errors in proportion.", "Without spin–orbit coupling, which lowers free atoms of Tl, Pb, Bi and Po, the cohesive energy is too high.", "A label such as I1 counts that element's sites, in the structure's order.", "Our list of phases has no other structure of this formula, so none was compared.", "The gap of a halide in r²SCAN+rVV10 is typically 25 to 35% too narrow, by our tests.", "With spin–orbit coupling a gap in r²SCAN+rVV10 is usually too narrow, so it needn't be nearer the real one than the gap without."], "values": {"formation_energy_eV_per_atom": -1.155, "energy_above_hull_meV_per_atom": 46, "cohesive_energy_eV_per_atom": 3.22, "band_gap_eV": 1.35, "gap_is_direct": false, "least_direct_gap_eV": 1.48, "density_g_per_cm3": 5.27, "volume_Å3_per_atom": 39.77, "magnetic_order": "none", "formation_energy_with_spin_orbit_eV_per_atom": -1.115, "band_gap_with_spin_orbit_eV": 1.19, "least_direct_gap_with_spin_orbit_eV": 1.32, "dimensions_of_bonding": 2, "is_polar": false, "nearest_neighbours_Å": {"Sc–I": 2.85, "Tl–I": 3.43}, "neighbours": {"Tl": "6 I (2 at 3.43 and 4 at 3.45 Å)", "Sc": "6 I (2 at 2.85 and 4 at 2.93 Å) [ScI₆ octahedron]", "I1": "2 Sc at 2.93 Å (93° apart) and 1 Tl at 3.43 Å", "I2": "1 Sc at 2.85 Å and 2 Tl at 3.45 Å"}, "lowest_mixture_of_other_formulas": [{"formula": "Tl3ScI6", "space_group": "P2_1/c", "share_of_atoms": 0.556, "formation_energy_eV_per_atom": -1.013, "structure_is_by_analogy": true}, {"formula": "ScI3", "space_group": "R-3", "share_of_atoms": 0.444, "formation_energy_eV_per_atom": -1.437, "structure_is_by_analogy": true}], "energy_above_that_mixture_meV_per_atom": 46}, "structure": {"cell": {"a": 13.691, "b": 4.237, "c": 8.515, "beta": 104.94}, "sites": [["Tl", "2a", 0, 0, 0], ["Sc", "2d", 0, 0.5, 0.5], ["I", "4i", 0.1219, 0, 0.4065], ["I", "4i", 0.3644, 0, 0.1844]], "relaxed_in": "r²SCAN+rVV10", "before_relaxation": {"source": "a calculated one from the Alexandria database", "space_group": "C2/m", "cell": {"a": 14.84, "b": 4.322, "c": 8.642, "beta": 103.59}, "sites": [["Tl", "2a", 0, 0, 0], ["Sc", "2d", 0, 0.5, 0.5], ["I", "4i", 0.1139, 0, 0.4073], ["I", "4i", 0.3783, 0, 0.1915]]}}, "notes_on_the_results": {"notes": ["Through its 6 I, Tl shares edges with 2 Tl and 4 Sc. Through its 6 I, Sc shares edges with 4 Tl and 2 Sc.", "The strongest bonds, judged by their lengths, form layers, and the shortest contact between those is I–I at 4.06 Å.", "The formation energy is relative to hcp Tl, hcp Sc (ferromagnetic in r²SCAN+rVV10, unlike the real metal; the moments lower that metal by about 40 meV per Sc atom) and solid I₂.", "No moments survive from a start with parallel spins.", "The band gap is indirect, from the zone-boundary point k = (0, 0, 0.5) to the zone-boundary point k = (1, 0, −0.5). The least direct gap lies at the zone-boundary point k = (0, 0, 0.5). Here k is in the reciprocal axes of the conventional cell."]}, "run_times": {"relaxation_and_ground_state": ["The learned potential PET-MAD, first guess at the structure, which DFT may not use (6 atoms): 12 s on 4 vCPUs (AMD EPYC).", "Our DFT code, r²SCAN+rVV10 single point, 2 runs (6 atoms): 7 s (30 k-points) and 11 s (36 k-points, spin-polarised) on 4 vCPUs (Intel Xeon).", "Our DFT code, r²SCAN+rVV10 relaxation (6 atoms, 36 k-points, 7 steps): 16 s on 4 vCPUs (Intel Xeon).", "Our DFT code, r²SCAN+rVV10 relaxation (6 atoms, 200 k-points, 3 steps): 12 s on 16 vCPUs (Intel Xeon).", "Our DFT code, r²SCAN+rVV10 single point with band energies (6 atoms, 48 k-points, bands at 100 k-points): 3 s on 16 vCPUs (AMD EPYC).", "Our DFT code, r²SCAN+rVV10 single point with band energies, 3 runs (6 atoms, 48 k-points): from 9 s (bands at 20 k-points) to 15 s (bands at 45 k-points) on 4 vCPUs (Intel Xeon), summing to 36 s.", "Our DFT code, r²SCAN+rVV10+SOC single point with band energies, 2 runs (6 atoms, 30 k-points): 4 s (bands at 12 k-points) and 4 s (with a search for the band edges over many further k-points) on 16 vCPUs (AMD EPYC).", "Together these used 12 vCPU-minutes."]}}